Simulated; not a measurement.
{"formula": "Y2Ta2C3", "space_group": "C2/m", "property": "optical response and colour of a metal", "method": {"name": "r²SCAN", "program": "dft", "known_error": "In our tests on 21 metals, its reflectance near 633 nm missed the measured one by 4 percentage points in the median, but by 19 to 28 in copper, TiN and AuAl₂, and in an earlier test by 38 in VN."}, "notes": ["The spectrum is that of independent particles, without local fields or spin–orbit coupling. The free electrons' damping isn't calculated, but taken as 0.1 eV. The transitions between bands are smeared by 0.1 eV, and their lifetimes, which would smooth peaks and dips, are left out.", "A reflectance is a flat surface's at normal incidence, and the colour is that of its mirror reflection in daylight. They and ε are means over polarisations. The film is free-standing and has that mean ε, and the sunlight is AM1.5G. The sphere is far smaller than the wavelength, and a value for a range is a mean over photon energy.", "The lowest plasmon is taken as the first energy at which ε₁ rises through zero with an ε₂ under 2, or under 5 if that zero is sharp. The strongest peak of energy loss can lie far higher. Over 8 eV ε₁ often grazes zero, so the plasmon can be many eV wide, and another zero could have counted. Its energy hasn't been tested against measurement."], "values": {"unscreened_plasma_energy_of_free_electrons_eV": 3.37, "least_unscreened_plasma_energy_over_polarisations_eV": 2.64, "polarisation_of_plasmon_and_onset": "in the direction in which the crystal conducts best", "lowest_plasmon_eV": 16.52, "interband_onset_eV": null, "reflectance_percent": {"450 nm": 37, "550 nm": 44, "633 nm": 41, "650 nm": 41}, "permittivity_at_633_nm": {"ε1": 6.1, "ε2": 14}, "interband_ε2": {"0.5 eV": 26, "0.75 eV": 18, "1 eV": 15, "1.25 eV": 15, "1.5 eV": 15, "2 eV": 15, "3 eV": 9.2, "5 eV": 7.5}, "colour_CIELAB": {"L*": 71, "a*": -3, "b*": 7, "C*": 7}, "sunlight_absorbed_by_an_opaque_piece_percent": 54, "daylight_through_a_10_nm_film_percent": 32, "width_of_hyperbolic_range_eV": 0.0, "absorption_of_a_small_sphere_in_water_um2_per_um3": {"400 to 700 nm": 16, "700 to 1350 nm": 8.0}, "mean_interband_ε2_from_800_to_2500_nm": 17}, "structure": {"cell": {"a": 11.732, "b": 3.465, "c": 5.722, "beta": 109.51}, "sites": [["Y", "4i", 0.3849, 0, 0.6872], ["Ta", "4i", 0.1454, 0, 0.858], ["C", "2a", 0, 0, 0], ["C", "4i", 0.2707, 0, 0.2326]], "relaxed_in": "r²SCAN", "starting_structure": "a calculated one, made by putting other elements into a structure from the Materials Project or the Crystallography Open Database and relaxing it with the learned potential PET-OMat"}, "ground_state": {"method": "r²SCAN", "program": "dft", "energy_above_hull_meV_per_atom": 28, "magnetic_order": "none"}, "notes_on_the_results": {"notes": ["The free electrons' plasma energy is 3.37 eV (4.1 along b, 3.2 at 29° from a and 2.6 at 48° from c). The plasmon is given for light polarised in the direction in which the crystal conducts best. That polarisation's ε₁ first rises through zero at 1.37 eV, but with an ε₂ of 7.1 that is too damped to count as a plasmon. The lowest zero that is sharp, or has little loss, is the plasmon at 16.52 eV.", "Up to 8 eV, the mean ε₂ of the transitions between bands has a local peak of 8.5 at 6.2 eV. For light polarised in the direction in which the crystal conducts best, the ε₂ of the transitions between bands is already over 1 at 0.3 eV, the lowest energy that is looked at, so no onset is given. A clear window, in which it stays under 1 just above the plasmon, is looked for only where the plasmon lies under 5 eV.", "At 633 nm, by axis, ε is 4.0 + 16i at 37° from c, 4.9 + 8.0i along b and 9.4 + 18i at 18° from a. Depending on the polarisation, the reflectance runs from 32 to 50%, a contrast of 18 points.", "The absorption of a small sphere of it in water has no strong, clear peak between 0.5 and 5 eV, but rises to 41 μm² per μm³ by 5 eV. The sphere's plasmon needs ε₁ near −3.5 and a small ε₂.", "From 2.21 eV to 3.78 eV, ε₁ is negative for one polarisation and positive for another, and that is the widest of several such stretches. But to count as hyperbolic it has to be larger in size than ε₂ in both, and no such range is 0.05 eV wide. Within that stretch it comes nearest at 2.48 eV, where ε is −4.2 + 14i at 36° from a and 5.8 + 6.6i along b.", "The remaining notes are on the crystal's structure and ground state.", "Another structure of this formula, one from Alexandria in space group C2/m too but with its atoms arranged differently, lies 28 meV per atom below the crystal."]}, "run_times": {"this_property": ["r²SCAN single point with independent-particle optics (7 atoms, 600 k-points, 85 bands, k·p interpolation between the k-points): 69 s on 4 vCPUs (Intel Xeon)."]}}